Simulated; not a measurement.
{"formula": "C11H19ClN2Pd", "space_group": "P-1", "property": "Bader charges", "method": {"name": "r²SCAN+rVV10, with Bader's analysis of the density", "program": "our DFT code", "known_error": "In our tests on over 100 crystals, our DFT code's and VASP's mean charges of an element differed by 0.01 e in the median, and by about 0.3 e at most, in perchlorates, where our DFT code's match a calculation with all the electrons."}, "notes": ["Sites are numbered by element in the order of the structure's list, and are given only where an element's atoms differ by 0.05 e or more.", "A Bader charge is not an oxidation state: in a salt it's usually smaller, and in an alloy it also counts how the atoms share the space.", "Our own script averages the atoms' charges, and gives any maximum of the density on a bond between two like atoms of a non-metal or metalloid to those atoms.", "The remaining notes are on the crystal's structure and ground state.", "In a crystal of molecules, the gap in r²SCAN+rVV10 was typically 35 to 45% narrower than by G₀W₀ in our tests."], "values": {"mean_charges_e": {"N": -1.17, "H": 0.05, "Pd": 0.57, "C": 0.12, "Cl": -0.62}, "charges_of_unlike_sites_e": {"N1": -1.27, "N2": -1.06, "H1": 0.02, "H2": 0.09, "H3": 0.04, "H4": 0.03, "H5": 0.02, "H6": 0.08, "H7": 0.42, "H8": -0.01, "H9": 0.03, "H10": -0.01, "H11": 0.0, "H12": 0.04, "H13": 0.02, "H14": 0.03, "H15": 0.08, "H16": 0.0, "H17": 0.11, "H18": 0.0, "H19": 0.03, "C1": 0.52, "C2": -0.03, "C3": 0.0, "C4": 0.48, "C5": 0.36, "C6": -0.04, "C7": -0.17, "C8": -0.03, "C9": 0.35, "C10": -0.02, "C11": -0.05}, "mean_basin_volumes_Å3": {"N": 10.9, "H": 6.3, "Pd": 19.5, "C": 9.5, "Cl": 31.9}}, "structure": {"cell": {"a": 7.688, "b": 8.198, "c": 10.283, "alpha": 90.22, "beta": 86.87, "gamma": 66.58}, "sites": [["N", "2i", 0.0723, 0.2295, 0.3966], ["N", "2i", 0.1894, 0.3186, 0.1657], ["H", "2i", 0.0403, 0.8577, 0.8574], ["H", "2i", 0.0664, 0.6761, 0.424], ["H", "2i", 0.1246, 0.0932, 0.0056], ["H", "2i", 0.1445, 0.9264, 0.12], ["H", "2i", 0.1329, 0.6568, 0.203], ["H", "2i", 0.1352, 0.0614, 0.6953], ["H", "2i", 0.1706, 0.3416, 0.0686], ["H", "2i", 0.3036, 0.584, 0.5203], ["H", "2i", 0.2665, 0.5787, 0.0538], ["H", "2i", 0.3144, 0.3626, 0.5324], ["H", "2i", 0.3371, 0.3801, 0.3093], ["H", "2i", 0.3853, 0.046, 0.1509], ["H", "2i", 0.3761, 0.6286, 0.1864], ["H", "2i", 0.3687, 0.6664, 0.8323], ["H", "2i", 0.3986, 0.8132, 0.5704], ["H", "2i", 0.4371, 0.4427, 0.6412], ["H", "2i", 0.4542, 0.8494, 0.3319], ["H", "2i", 0.4068, 0.8644, 0.8177], ["H", "2i", 0.4652, 0.7403, 0.9617], ["Pd", "2i", 0.0776, 0.5609, 0.7116], ["C", "2i", 0.0469, 0.2136, 0.5252], ["C", "2i", 0.1081, 0.0682, 0.1088], ["C", "2i", 0.1604, 0.066, 0.5911], ["C", "2i", 0.2176, 0.0992, 0.329], ["C", "2i", 0.2385, 0.1272, 0.1855], ["C", "2i", 0.2739, 0.5741, 0.1598], ["C", "2i", 0.3093, 0.4793, 0.5872], ["C", "2i", 0.3069, 0.9305, 0.5219], ["C", "2i", 0.3364, 0.383, 0.2027], ["C", "2i", 0.337, 0.9487, 0.3892], ["C", "2i", 0.4644, 0.7302, 0.8557], ["Cl", "2i", 0.2422, 0.3246, 0.8422]], "relaxed_in": "r²SCAN+rVV10", "starting_structure": "a measured one from the Crystallography Open Database"}, "ground_state": {"method": "r²SCAN+rVV10", "program": "our DFT code", "energy_above_hull_meV_per_atom": 135, "magnetic_order": "none"}, "notes_on_the_results": {"notes": ["The remaining notes are on the crystal's structure and ground state.", "Its volume ends 8% smaller than in the measured structure from which it began. The calculation leaves out thermal and zero-point expansion."]}, "run_times": {"this_property": ["Our DFT code, r²SCAN+rVV10 single point with Bader charges (68 atoms, 75 k-points): 24 s on 16 vCPUs (AMD EPYC)."]}}